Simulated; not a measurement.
{"formula": "CaV4O9", "space_group": "P4/n", "property": "electric field gradients and quadrupole couplings", "method": {"name": "r²SCAN+U (U = 1 eV on V)", "program": "dft", "known_error": "In our tests on 74 crystals, none a known magnet or with a U, 83 quadrupole couplings lay typically 10% from the measured ones, but small ones can be far off, and in four salts with nearly degenerate d orbitals Fe's Mössbauer splittings were mostly 1.6 to 3 times too large."}, "notes": ["The gradients are for atoms at rest. Vzz is the tensor's principal value of largest size. A coupling is the size of eQVzz/h, for the isotope's tabulated quadrupole moment Q (Stone, IAEA, INDC(NDS)-0833, 2021). A site's number counts its element's sites in the structure's order.", "The gradients are those of the magnetic state, whose order, uneven filling of the orbitals or slight distortion can give a site a gradient or an asymmetry that the structure's symmetry forbids. Where it makes a site's atoms differ, the largest is given. An NQR line leaves out the hyperfine field of that order, which would split it.", "The remaining notes are on the crystal's structure and ground state.", "r²SCAN+U can choose the wrong magnetic order, or give one to a crystal that really has none.", "A U can give moments to a compound with one d electron that really has none, as it does the metal SrVO₃, and VO₂, whose ions really pair."], "caution": "The crystal's structure or ground state is in some doubt; see the notes after the results.", "structure": {"origin_choice": 2, "cell": {"a": 8.303, "c": 5.007}, "sites": [["Ca", "2c", 0.25, 0.25, 0.3361], ["V", "8g", 0.0367, 0.6589, 0.1306], ["O", "2a", 0.25, 0.75, 0], ["O", "8g", 0.0002, 0.3227, 0.5552], ["O", "8g", 0.0434, 0.1431, 0.0334]], "relaxed_in": "r²SCAN+U (U = 1 eV on V)", "starting_structure": "a measured one from the Crystallography Open Database"}, "values": {"sites": {"Ca": {"Vzz_1e21_V_per_m2": 1.85, "asymmetry": 0.0, "isotope": "43Ca", "quadrupole_coupling_size_MHz": 1.83, "highest_NQR_line_MHz": 0.392}, "V": {"Vzz_1e21_V_per_m2": 6.92, "asymmetry": 0.57, "Vzz_axis": "along c (towards a neighbouring O)", "isotope": "51V", "quadrupole_coupling_size_MHz": 8.7, "highest_NQR_line_MHz": 1.8}, "O1": {"Vzz_1e21_V_per_m2": -1.51, "asymmetry": 0.0, "isotope": "17O", "quadrupole_coupling_size_MHz": 0.932, "highest_NQR_line_MHz": 0.28}, "O2": {"Vzz_1e21_V_per_m2": -0.77, "asymmetry": 0.78, "isotope": "17O", "quadrupole_coupling_size_MHz": 0.477, "highest_NQR_line_MHz": 0.131}, "O3": {"Vzz_1e21_V_per_m2": -2.78, "asymmetry": 0.67, "isotope": "17O", "quadrupole_coupling_size_MHz": 1.72, "highest_NQR_line_MHz": 0.481}}}, "ground_state": {"method": "r²SCAN+U", "program": "dft", "energy_above_hull_meV_per_atom": 6, "magnetic_order": "antiferromagnetic", "kind_of_order_is_decided_in_this_method": false}, "notes_on_the_results": {"notes": ["By Löwdin's projections, V's d orbitals hold 3.28 electrons, and dxy + dx²−y² − (dxz + dyz)/2 − dz² is +0.32, with z along the axis of Vzz. These counts move charge from anions to cations, so they compare only between sites with like neighbours, and to about 0.03 electron. A positive imbalance makes Vzz more positive, but uneven p orbitals, which aren't counted, often outweigh it.", "The remaining notes are on the crystal's structure and ground state.", "Learned potentials relaxed some other structures of this formula and put them higher, and DFT didn't calculate them, so one may still be lower.", "The magnetic order is undecided, since the lowest states are too close to rank with confidence.", "The electrons with a U may settle in several states, and this is the lowest that a search found in this cell."]}, "run_times": {"this_property": ["r²SCAN+U single point with electric field gradients (56 atoms, 64 k-points, spin-polarised): 1.9 min on 16 vCPUs (Intel Xeon).", "r²SCAN+U single point (56 atoms, 64 k-points, spin-polarised): 1.8 min on 16 vCPUs (AMD EPYC).", "Together these used 58 vCPU-minutes."]}}